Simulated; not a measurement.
{"material": "amorphous Ge₃₆Si₂₇Te₃₇", "family": "selector and phase-change alloys", "design": {"base": "Si", "second": "Ge", "second_percent": 36, "third": "Te", "third_percent": 37, "fourth": null, "fourth_percent": 0}, "nominal_atomic_percent": {"Ge": 36.0, "Si": 27.0, "Te": 37.0}, "method": "One cell of this glass, which learned potentials quenched from the melt and DFT then relaxed. One cell's values scatter about the glass's. The melts were cooled under a load, which was chosen to bring six trial glasses near their measured densities. So fast a quench leaves more disorder than a real glass has, and the composition may really crystallise or unmix. VASP then calculated the cells in r²SCAN+rVV10 at one k-point, without spin. A learned potential proposes how the ions follow a strain or a field, and directions in which it slides are pinned. That can leave one cell's modulus a fifth too high. The moduli are Voigt's averages, an upper bound. Neighbours are counted within 0.4 Å of the sum of their covalent radii but not across four-membered rings, and their means are over the atoms. The mean bond length averages each kind of bond's median. The formation energy is from the elements' crystals and molecules, with no correction. The electrons' responses are plain r²SCAN's. The spectrum is of independent electrons on a finer mesh, with the empty bands raised by HSE06's shift. Tauc's line is fitted where α is 100,000 to 400,000 per cm. The index is at 1550 nm, from that spectrum alone. The index leaves out the defects' absorption, below the Tauc gap or under 0.25 eV in r²SCAN. A nearly gapless cell's index can be a fifth from the others'.", "check_against_measurements": {"summary": "Against measurements on chalcogenide films and glasses, this method's mean error, and its root-mean-square error in a change, were: density 3% low and 4% (32 cases, and 1 with no value); Young's modulus 14% low and 20% (32 cases); index 7% high and 11% (18 cases); dielectric constant κ 4% high and 24% (8 cases, and 2 with no value); Tauc gap 22% low and 29% (27 cases). Over amorphous materials of all sorts, they were 1% high and 2% for 50 bond lengths, and 1% high and 13% for 53 coordination numbers. Between like materials the Tauc gap did no better than predicting no change. There were too few cases to judge dielectric constant κ. No formation energy or thermal conductivity was compared.", "properties": {"density": {"bar": "met", "least_change_taken_as_resolved": "10%"}, "Young's modulus": {"bar": "missed, with an error in a change of 20%, against a bar of 13% and 44% for predicting no change", "least_change_taken_as_resolved": "22%"}, "refractive index": {"bar": "missed, with an error in a change of 11%, against a bar of 3.5% and 22% for predicting no change", "least_change_taken_as_resolved": "13%"}, "mean bond length": {"bar": "missed, with an error in a change of 2.7% among films, against a bar of 2% and 22% for predicting no change", "least_change_taken_as_resolved": "4%"}, "mean coordination number": {"bar": "missed, with an error in a change of 13% (15% among films), against a bar of 10% and 69% for predicting no change", "least_change_taken_as_resolved": "17%"}}, "failed": {"Tauc gap, between like materials": "an error in a change of 29%, against a bar of 9% and 24% for predicting no change"}}, "atoms_in_the_cell": {"Ge": 36, "Si": 27, "Te": 37}, "density_g_per_cm3": 4.771, "youngs_modulus_gpa": 45.066, "mean_coordination": 3.26, "mean_bond_length_angstrom": 2.555, "formation_energy_ev_per_atom": 0.089, "static_dielectric_constant": 19.123, "refractive_index": 4.155, "tauc_gap_ev": 0.771, "bulk_modulus_gpa": 30.864, "shear_modulus_gpa": 17.931, "electronic_dielectric_constant": 14.164, "hse06_gap_between_levels_at_gamma_ev": 0.692, "failures": [], "structure_from_the_learned_potential": {"cubic_cell_side_angstrom": 14.142, "positions_angstrom": {"Ge": [[4.087, 3.73, 7.68], [2.138, 8.004, 10.814], [5.321, 11.492, 12.174], [11.145, 5.135, 6.602], [3.685, 13.937, 1.288], [13.579, 11.201, 0.09], [11.738, 0.015, 0.911], [11.653, 9.002, 7.932], [8.475, 2.497, 8.944], [9.044, 5.49, 13.727], [10.249, 4.647, 11.753], [4.779, 5.395, 11.625], [13.958, 6.458, 0.515], [11.786, 8.19, 3.964], [7.453, 12.181, 3.892], [1.302, 12.042, 7.608], [4.688, 10.69, 3.264], [9.207, 4.328, 5.321], [6.715, 4.936, 2.389], [1.027, 12.638, 12.887], [11.553, 8.834, 11.905], [5.7, 12.819, 0.139], [11.418, 6.567, 10.663], [6.336, 3.645, 12.18], [7.488, 3.758, 7.021], [5.523, 2.589, 5.968], [5.067, 0.628, 9.942], [2.469, 7.311, 6.25], [4.93, 12.089, 6.606], [10.178, 5.577, 1.7], [5.817, 7.285, 12.862], [5.061, 4.304, 4.162], [10.561, 6.85, 8.342], [3.143, 5.83, 1.324], [13.19, 10.364, 2.58], [14.007, 3.074, 13.33]], "Si": [[8.688, 5.861, 3.526], [10.571, 1.98, 0.202], [8.262, 1.785, 0.419], [11.653, 2.779, 12.436], [10.492, 13.253, 11.294], [0.219, 4.038, 8.584], [7.373, 0.41, 9.261], [7.168, 0.203, 13.136], [11.905, 12.175, 9.744], [11.417, 12.374, 7.467], [3.282, 1.785, 8.811], [11.146, 0.906, 4.904], [10.757, 1.824, 8.67], [5.446, 1.448, 12.135], [7.188, 5.429, 8.799], [13.409, 11.842, 6.309], [7.317, 3.935, 0.2], [11.128, 3.43, 1.95], [9.971, 2.583, 3.844], [8.144, 4.166, 10.596], [10.322, 0.205, 6.985], [4.858, 5.528, 9.185], [12.548, 9.939, 9.958], [12.33, 3.25, 7.579], [8.169, 13.359, 11.171], [11.609, 1.098, 10.76], [11.764, 13.441, 3.253]], "Te": [[3.213, 1.385, 13.208], [9.064, 8.176, 4.309], [13.728, 13.912, 10.185], [2.481, 5.531, 12.897], [10.858, 12.102, 13.608], [3.256, 3.499, 2.47], [4.85, 6.781, 5.029], [0.006, 12.706, 3.946], [13.897, 6.278, 9.686], [7.583, 10.909, 11.022], [4.943, 13.299, 4.116], [6.881, 10.898, 1.479], [3.878, 12.474, 10.231], [14.049, 8.855, 12.994], [0.087, 0.555, 0.316], [5.472, 7.117, 1.422], [2.403, 11.57, 0.936], [13.604, 3.777, 1.825], [10.628, 11.239, 3.143], [2.78, 10.554, 6.038], [3.907, 7.807, 8.582], [8.35, 7.869, 12.825], [13.534, 9.314, 6.148], [7.954, 1.284, 2.91], [7.849, 13.642, 6.942], [12.869, 5.887, 4.851], [1.522, 2.759, 10.376], [2.561, 0.266, 6.963], [4.039, 9.232, 12.709], [0.942, 10.417, 9.876], [6.406, 10.097, 5.361], [8.082, 7.71, 8.372], [1.45, 7.465, 2.394], [11.643, 7.613, 1.209], [1.807, 4.495, 6.601], [13.349, 1.856, 5.691], [9.721, 10.562, 7.21]]}}, "structure_relaxed_by_dft": {"cubic_cell_side_angstrom": 14.124, "positions_angstrom": {"Ge": [[4.068, 3.707, 7.609], [2.086, 8.024, 10.95], [5.258, 11.487, 12.184], [11.101, 5.108, 6.642], [3.612, 13.93, 1.274], [13.689, 11.315, 0.066], [11.739, 0.022, 0.944], [11.666, 8.983, 7.92], [8.481, 2.472, 8.896], [9.078, 5.53, 13.682], [10.267, 4.649, 11.732], [4.828, 5.375, 11.535], [13.841, 6.462, 0.573], [11.434, 8.285, 4.295], [7.498, 12.151, 3.84], [1.259, 12.058, 7.597], [4.651, 10.603, 3.283], [9.18, 4.297, 5.328], [6.692, 4.741, 2.323], [1.105, 12.766, 12.71], [11.55, 8.782, 11.943], [5.675, 12.814, 0.18], [11.439, 6.56, 10.665], [6.378, 3.617, 12.097], [7.447, 3.696, 6.975], [5.482, 2.48, 5.904], [5.073, 0.598, 9.891], [2.523, 7.272, 6.182], [4.888, 12.187, 6.556], [10.164, 5.586, 1.7], [5.844, 7.305, 12.739], [5.025, 4.22, 4.115], [10.532, 6.841, 8.364], [3.162, 5.745, 1.196], [13.399, 10.445, 2.515], [14.005, 3.195, 13.496]], "Si": [[8.606, 5.739, 3.477], [10.603, 1.986, 0.233], [8.305, 1.755, 0.387], [11.699, 2.821, 12.47], [10.482, 13.26, 11.339], [0.198, 4.045, 8.558], [7.37, 0.387, 9.217], [7.193, 0.164, 13.123], [11.871, 12.171, 9.774], [11.407, 12.333, 7.483], [3.275, 1.787, 8.802], [11.125, 0.888, 4.911], [10.767, 1.795, 8.698], [5.505, 1.409, 12.082], [7.187, 5.406, 8.739], [13.377, 11.793, 6.287], [7.383, 3.905, 0.12], [11.086, 3.416, 1.998], [9.93, 2.547, 3.864], [8.173, 4.159, 10.537], [10.335, 0.19, 6.997], [4.85, 5.525, 9.108], [12.496, 9.938, 9.985], [12.301, 3.223, 7.574], [8.17, 13.346, 11.147], [11.606, 1.122, 10.815], [11.787, 13.416, 3.284]], "Te": [[3.27, 1.432, 13.132], [8.694, 8.099, 4.104], [13.72, 13.908, 10.194], [2.483, 5.457, 12.738], [10.756, 12.108, 13.663], [3.203, 3.423, 2.407], [4.924, 6.71, 5.033], [0.079, 12.75, 3.949], [13.903, 6.305, 9.646], [7.543, 10.894, 11.027], [4.939, 13.277, 3.99], [6.866, 10.829, 1.454], [3.894, 12.412, 10.154], [14.036, 8.808, 13.064], [0.109, 0.571, 0.287], [5.505, 6.978, 1.315], [2.394, 11.498, 0.871], [13.563, 3.723, 2.075], [10.743, 11.171, 3.062], [2.781, 10.547, 6.076], [3.856, 7.802, 8.611], [8.391, 7.924, 12.822], [13.66, 9.281, 6.199], [7.847, 1.386, 2.886], [7.861, 13.703, 6.865], [12.786, 5.991, 4.93], [1.504, 2.783, 10.365], [2.431, 0.325, 6.952], [3.997, 9.227, 12.86], [0.882, 10.452, 9.851], [6.368, 10.179, 5.413], [8.05, 7.708, 8.326], [1.527, 7.401, 2.328], [11.656, 7.703, 1.555], [1.776, 4.455, 6.545], [13.312, 1.916, 5.629], [9.705, 10.529, 7.17]]}}, "run_times": ["melt and quench on a learned NEP in LAMMPS, and an anneal on PET-MAD-S 1.6, 6 runs (100 atoms): 753 to 787 s each on 4 vCPUs (Intel Xeon).", "r²SCAN+rVV10 relaxation in VASP, 6 runs (100 atoms): 303 to 663 s each on 16 vCPUs (AMD EPYC, Intel Xeon).", "r²SCAN response to a field in VASP, 4 runs (100 atoms): 1,631 to 3,045 s each on 16 vCPUs (AMD EPYC, Intel Xeon).", "r²SCAN+rVV10 force constants in VASP, 4 runs (100 atoms): 359 to 498 s each on 16 vCPUs (Intel Xeon).", "r²SCAN+rVV10 elastic constants in VASP, 5 runs (100 atoms): 701 to 1,197 s each on 16 vCPUs (AMD EPYC, Intel Xeon).", "HSE06 levels in VASP, 4 runs (100 atoms): 125 to 188 s each on 16 vCPUs (AMD EPYC, Intel Xeon).", "r²SCAN optical spectrum in VASP, 4 runs (100 atoms): 397 to 578 s each on 16 vCPUs (AMD EPYC, Intel Xeon).", "r²SCAN+rVV10 elastic constants in VASP, with no result: 307 s on 16 vCPUs (Intel Xeon)."]}